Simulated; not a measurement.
{"formula": "ScHfCoZn", "space_group": "P4mm", "property": "relaxed structure and formation energy", "method": {"name": "r²SCAN", "program": "dft", "known_error": "On magnetic metals in our tests, it missed measured formation enthalpies by 0.08 eV per atom and volumes by 2% on average. Its competing phases and elements may have used any of our builds. Put on one zero, their energies agreed within 0.13 meV per atom in nine of ten, but about one magnetic run in fifty ended in another state."}, "notes": ["A learned potential took the relaxation's first steps, and DFT finished it. No distortion of lower symmetry was looked for, except any that an order of spins or orbitals brings, so the crystal may be unstable against one.", "The values with spin–orbit coupling rest on a further run, with no atom moved and the spins started along c. All the others leave it out.", "The hull is built from a list of measured and predicted phases of these elements, in the same method. Most of those were relaxed by a learned potential and then loosely by DFT, which in a few left the potential's cell as it was.", "In our tests the cohesive energies of 22 transition metals missed by 0.4 eV per atom on average, and a compound carries its elements' errors in proportion.", "The states at the Fermi level are averaged over about 0.1 eV.", "Our list of phases has no other structure of this formula, so none was compared.", "r²SCAN puts the magnetic metals Cr, Fe and Co too low in energy beside many of their compounds, so one that has been made can seem unstable, most of all where that element is among its competing phases. In our tests, the formation energies of CoSb, Co₂P, Zr₂Co, HfCo₂, FeGe, FeSi and Cr₃Si lay about 0.1 to 0.2 eV per atom above measured ones, but those of Pt's alloys with Cr or Fe (CrPt₃, FePt, FePt₃ and Fe₃Pt) lay about as far below.", "r²SCAN can give a metal moments that are too large, or that the real one lacks, and can choose the wrong order."], "structure": {"cell": {"a": 3.208, "c": 6.611}, "sites": [["Sc", "1a", 0, 0, 0], ["Hf", "1a", 0, 0, 0.4708], ["Co", "1b", 0.5, 0.5, 0.2485], ["Zn", "1b", 0.5, 0.5, 0.733]], "relaxed_in": "r²SCAN", "before_relaxation": {"source": "a calculated one from the Alexandria database", "space_group": "P4mm", "cell": {"a": 3.213, "c": 6.587}, "sites": [["Sc", "1a", 0, 0, 0], ["Hf", "1a", 0, 0, 0.4666], ["Co", "1b", 0.5, 0.5, 0.2554], ["Zn", "1b", 0.5, 0.5, 0.7326]]}}, "values": {"formation_energy_eV_per_atom": -0.35, "energy_above_hull_meV_per_atom": 60, "cohesive_energy_eV_per_atom": 4.5, "band_gap_eV": 0.0, "states_at_fermi_level_per_eV_per_atom": 0.53, "unenhanced_sommerfeld_coefficient_mJ_per_K2_per_mol_of_atoms": 1.24, "density_g_per_cm3": 8.49, "volume_Å3_per_atom": 17.01, "magnetic_order": "antiferromagnetic", "kind_of_order_is_decided_in_this_method": true, "net_moment_μB_per_formula_unit": 0.0, "formation_energy_with_spin_orbit_eV_per_atom": -0.353, "band_gap_with_spin_orbit_eV": 0.0, "states_at_fermi_level_with_spin_orbit_per_eV_per_atom": 0.53, "dimensions_of_bonding": 3, "is_polar": true, "nearest_neighbours_Å": {"Hf–Co": 2.7, "Sc–Co": 2.8, "Hf–Zn": 2.85}, "neighbours": {"Sc": "4 Co at 2.80 Å, 4 Zn at 2.87 Å, 2 Hf at 3.11 and 3.50 Å and 4 Sc at 3.21 Å", "Hf": "4 Co at 2.70 Å, 4 Zn at 2.85 Å, 2 Sc at 3.11 and 3.50 Å and 4 Hf at 3.21 Å", "Co": "4 Hf at 2.70 Å, 4 Sc at 2.80 Å, 1 Zn at 3.20 Å and 4 Co at 3.21 Å", "Zn": "4 Hf at 2.85 Å, 4 Sc at 2.87 Å, 1 Co at 3.20 Å and 4 Zn at 3.21 Å"}, "lowest_mixture_of_other_formulas": [{"formula": "HfCo", "space_group": "Pm-3m", "share_of_atoms": 0.5, "formation_energy_eV_per_atom": -0.412, "structure_is_from": "the Materials Project"}, {"formula": "ScZn", "space_group": "Pm-3m", "share_of_atoms": 0.5, "formation_energy_eV_per_atom": -0.407, "structure_is_from": "the Materials Project"}], "energy_above_that_mixture_meV_per_atom": 60}, "notes_on_the_results": {"notes": ["The formation energy is relative to hcp Sc (ferromagnetic in r²SCAN, unlike the real metal; the moments lower that metal by about 40 meV per Sc atom), hcp Hf, ferromagnetic fcc Co (lower in r²SCAN than its usual form) and hcp Zn."]}, "run_times": {"relaxation_and_ground_state": ["The learned potential PET-OMat, first guess at the structure, which DFT may not use (4 atoms): 8 s on 4 vCPUs (Intel Xeon).", "r²SCAN single point, 10 runs: from 10 s (4 atoms, 486 k-points, light settings) to 51 s (16 atoms, 128 k-points, spin-polarised, light settings) on 4 vCPUs (Intel Xeon), summing to 4.8 min.", "r²SCAN single point, 2 runs (spin-polarised): 26 s (16 atoms, 128 k-points, light settings) and 31 s (8 atoms, 1,536 k-points) on 16 vCPUs (Intel Xeon).", "r²SCAN relaxation (4 atoms, 512 k-points, spin-polarised, 6 steps): 45 s on 4 vCPUs (Intel Xeon).", "r²SCAN relaxation, 2 runs (spin-polarised): 23 s (8 atoms, 256 k-points, 6 steps) and 26 s (4 atoms, 3,072 k-points, 5 steps) on 16 vCPUs (Intel Xeon).", "r²SCAN single point with band energies (8 atoms, 1,536 k-points, bands at 175 k-points, spin-polarised): 36 s on 16 vCPUs (AMD EPYC).", "r²SCAN single point with density of states (8 atoms, 243 k-points, 1,944-point k-mesh for the density of states, spin-polarised): 20 s on 16 vCPUs (Intel Xeon).", "r²SCAN+SOC single point with density of states (8 atoms, 243 k-points, 1,944-point k-mesh for the density of states): 43 s on 16 vCPUs (Intel Xeon).", "Together these used 78 vCPU-minutes."]}}